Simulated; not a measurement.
{"formula": "FeNbTe2", "space_group": "Pmna", "property": "magnetic moments under pressure", "method": {"name": "r²SCAN+rVV10, from cells of slightly less and more volume with the shape and atoms relaxed, at 0 K", "program": "dft", "known_error": "In our tests of r²SCAN on three strongly magnetic metals, the net moment's fall with pressure was within 12% of the measured one in two of them, but three times too small in YFe₂, and in 29 crystals whose d ln m/d ln V was 1 or more, another meta-GGA found no magnetic order in half, and typically differed by a factor of two in the rest."}, "notes": ["Its molecules, chains or layers are only weakly bound to one another, so the modulus, and any slope per GPa, is rough.", "The values leave out spin–orbit coupling.", "The remaining notes are on the crystal's structure and ground state.", "A measured crystal that otherwise matches it is reported with a distortion to a lower symmetry, which the calculated one lacks.", "r²SCAN+rVV10 can give a metal moments that are too large, or that the real one lacks, and can choose the wrong order.", "r²SCAN puts the magnetic metals Cr, Fe and Co too low in energy beside many of their compounds, so this crystal's energy above the hull may be too high."], "caution": "Some of these results are doubtful; see the notes after them.", "structure": {"cell": {"a": 8.044, "b": 7.4, "c": 6.338}, "sites": [["Fe", "4h", 0, 0.1149, 0.1346], ["Nb", "4e", 0.2968, 0, 0], ["Te", "4g", 0.25, 0.3163, 0.25], ["Te", "4h", 0, 0.2262, 0.7428]], "relaxed_in": "r²SCAN+rVV10", "starting_structure": "a calculated one from the Materials Project"}, "values": {"log_moment_slope_with_log_volume": 0.72, "hydrostatic_bulk_modulus_GPa": 33.5}, "ground_state": {"method": "r²SCAN+rVV10", "program": "dft", "energy_above_hull_meV_per_atom": 63, "magnetic_order": "ferrimagnetic", "kind_of_order_is_decided_in_this_method": false}, "notes_on_the_results": {"notes": ["With 2% less and more volume (steps of 0.02 in ln V), and the shape and atoms relaxed, in the same magnetic order, the pressure changes by +0.74 and −0.60 GPa, which is a bulk modulus of 33.5 GPa. Each 1% of volume changes a by 0.14%, b by 0.65% and c by 0.21%.", "The integral of the spin density's size, which is 0.86 μB per atom, changes by −1.48% when squeezed and by +1.41% when stretched, so d ln m/d ln V is 0.72. The net moment changes by +0.008 and −0.007 μB per formula unit.", "A small strain leads to a lower energy, so the structure may be unstable, and these results are for it with its symmetry kept.", "The remaining notes are on the crystal's structure and ground state.", "Another structure of this formula, a measured one (COD 7132970) in space group P2_1/c, lies 13 meV per atom below the crystal.", "The magnetic order is undecided, since the lowest states are too close to rank with confidence."]}, "run_times": {"this_property": ["r²SCAN+rVV10 relaxation in a fixed cell, 8 runs (16 atoms, 240 k-points, spin-polarised): from 56 s (3 steps) to 1.9 min (6 steps) on 16 vCPUs (AMD EPYC), summing to 11 min."]}}